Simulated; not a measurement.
{"formula": "Ti8O2N3", "space_group": "C2/m", "property": "electric field gradients and quadrupole couplings", "method": {"name": "r²SCAN", "program": "dft", "known_error": "In our tests on 74 crystals, 83 quadrupole couplings of various elements lay typically 10% from the measured ones, and within 25% four times in five, though small ones can be far off."}, "notes": ["The gradients are for atoms at rest. Vzz is the tensor's principal value of largest size. A coupling is the size of eQVzz/h, for the isotope's tabulated quadrupole moment Q (Stone, IAEA, INDC(NDS)-0833, 2021). A site's number counts its element's sites in the structure's order."], "caution": "Some of these results are doubtful; see the notes after them.", "structure": {"cell": {"a": 10.31, "b": 5.907, "c": 5.215, "beta": 110.46}, "sites": [["Ti", "4i", 0.122, 0, 0.754], ["Ti", "4i", 0.3768, 0, 0.2635], ["Ti", "8j", 0.1193, 0.2503, 0.2472], ["O", "4i", 0.2486, 0, 0.5014], ["N", "2a", 0, 0, 0], ["N", "4h", 0, 0.2463, 0.5]], "relaxed_in": "r²SCAN", "starting_structure": "a calculated one from the Alexandria database"}, "values": {"sites": {"Ti1": {"Vzz_1e21_V_per_m2": -1.58, "asymmetry": 0.98, "isotope": "49Ti", "quadrupole_coupling_size_MHz": 9.45, "highest_NQR_line_MHz": 1.82}, "Ti2": {"Vzz_1e21_V_per_m2": 2.68, "asymmetry": 0.88, "isotope": "49Ti", "quadrupole_coupling_size_MHz": 16.0, "highest_NQR_line_MHz": 3.14}, "Ti3": {"Vzz_1e21_V_per_m2": 2.54, "asymmetry": 0.48, "isotope": "49Ti", "quadrupole_coupling_size_MHz": 15.2, "highest_NQR_line_MHz": 3.17}, "O": {"Vzz_1e21_V_per_m2": 0.63, "asymmetry": 0.45, "isotope": "17O", "quadrupole_coupling_size_MHz": 0.392, "highest_NQR_line_MHz": 0.113}, "N1": {"Vzz_1e21_V_per_m2": -0.78, "asymmetry": 0.55, "Vzz_axis": "at 53° to its shortest bond (to Ti)", "isotope": "14N", "quadrupole_coupling_size_MHz": 0.387, "highest_NQR_line_MHz": 0.344}, "N2": {"Vzz_1e21_V_per_m2": -0.71, "asymmetry": 0.79, "Vzz_axis": "along b", "isotope": "14N", "quadrupole_coupling_size_MHz": 0.352, "highest_NQR_line_MHz": 0.334}}}, "ground_state": {"method": "r²SCAN", "program": "dft", "energy_above_hull_meV_per_atom": 73, "magnetic_order": "none"}, "notes_on_the_results": {"notes": ["By Löwdin's projections, N1's p orbital along the axis of Vzz holds 1.44 electrons, and the two across it 1.42 each on average; N2's p orbital along the axis of Vzz holds 1.43 electrons, and the two across it 1.41 each on average. These counts move charge from anions to cations, so they compare only between sites with like neighbours, and to about 0.03 electron. In our tests an imbalance of under 0.2 electron followed the gradient poorly.", "At Ti1, Ti2, Ti3 and O, a coarser mesh of k-points may change the gradient by up to a quarter, or by 0.04 × 10²¹ V/m² where it is small.", "Where the asymmetry is near 1, Vzz's sign and axis say little."]}, "run_times": {"this_property": ["r²SCAN single point with electric field gradients, 2 runs (13 atoms): 12 s (675 k-points) and 23 s (1,404 k-points) on 16 vCPUs (AMD EPYC).", "r²SCAN single point (13 atoms, 675 k-points): 14 s on 16 vCPUs (AMD EPYC).", "Together these used 13 vCPU-minutes."]}}